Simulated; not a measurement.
{"formula": "TlYbS2", "space_group": "R-3m", "property": "orbital make-up of the electronic states", "method": {"name": "r²SCAN, with Löwdin's projections of the states", "program": "our DFT code", "known_error": "In our tests on 61 crystals, our DFT code and VASP agreed within 0.05 eV on a centre and 1 point on a share nine times in ten, but another choice of orbitals often changes a share by 10 to 60% of itself, and typically moves a centre by 0.1 eV, or by 0.3 for an early metal's d and 0.7 for a metal's p."}, "notes": ["Our DFT code projects the states on free atoms' orbitals, made orthogonal by Löwdin's method, and our own script averages over energy, so counts and shares are approximate.", "A shell's centre is the mean energy of the middle 80% of its filled states, over all its element's atoms, and its marks are the means around their 10% and 90% points. Its count includes its share of the bonds, so a formally empty shell has one too.", "Energies are from the valence-band top, and states are counted down to −12 eV, or −17 for Tl 6s, Tl 6p, Yb 5d and S 3p. A shell may have gaps between its marks, so its centre is a mean and needn't be a level. Weight in a distant band can pull a mark far out, and the centre too.", "The shares of the highest filled and the lowest empty state are means over any states that are degenerate with them. Those within 0.3 eV can differ, since a flatter band nearby can outweigh that state.", "The rest of the states lies in shells that aren't named, such as most elements' outer s, or in no orbital, as between the atoms. Most metals' empty p shells aren't projected on, so their neighbours' counts and shares take in part of that weight.", "The d shell of Yb is wide enough to take in part of the neighbours' states, so its weight in the filled states can be too high.", "These states are calculated without spin–orbit coupling, which would split Tl 6p and Yb 4f, and could mix or swap the make-up of the band edges.", "The remaining notes are on the crystal's structure and ground state.", "r²SCAN binds trivalent Yb too weakly, by about 0.6 eV for each Yb atom beyond its usual error, and divalent YbCl₂ by 0.4, in our tests against measurement. It also puts Yb's filled 4f levels too high, which narrows the gap of a compound of divalent Yb or closes it.", "Beside the open 4f shell of trivalent Ce, Eu or Yb, the gap in r²SCAN usually opens at the 4f levels, and was 4 to 8 times too narrow in our tests on five oxides.", "r²SCAN can choose the wrong magnetic order, or give one to a crystal that really has none."], "structure": {"cell": {"a": 4.004, "c": 21.864}, "sites": [["Tl", "3a", 0, 0, 0], ["Yb", "3b", 0, 0, 0.5], ["S", "6c", 0, 0, 0.2325]], "relaxed_in": "r²SCAN", "starting_structure": "a calculated one from the Materials Project"}, "values": {"filled_shells": {"Tl 6s": {"electrons_per_atom": 1.8, "centre_eV": -3.9, "lower_mark_eV": -5.6, "upper_mark_eV": -0.6}, "Tl 6p": {"electrons_per_atom": 0.9, "centre_eV": null, "lower_mark_eV": null, "upper_mark_eV": -1.4}, "Yb 5d": {"electrons_per_atom": 1.9, "centre_eV": null, "lower_mark_eV": null, "upper_mark_eV": -1.1}, "Yb 4f": {"electrons_per_atom": 13.3, "centre_eV": -1.51, "lower_mark_eV": -2.3, "upper_mark_eV": -0.8}, "S 3p": {"electrons_per_atom": 4.6, "centre_eV": -1.93, "lower_mark_eV": -3.6, "upper_mark_eV": -0.6}}, "shares_within_0.3_eV_of_the_valence_band_top_percent": {"S 3p": 49, "Yb 4f": 35, "Tl 6s": 10, "Yb 5d": 4, "Tl 6p": 1, "the rest": 2}, "shares_within_0.3_eV_of_the_conduction_band_bottom_percent": {"Yb 4f": 76, "S 3p": 19, "Tl 6s": 2, "Tl 6p": 1, "Yb 5d": 1, "the rest": 1}, "shares_of_the_highest_filled_state_percent": {"S 3p": 63, "Yb 4f": 17, "Tl 6s": 14, "Yb 5d": 3, "Tl 6p": 1, "the rest": 2}, "shares_of_the_lowest_empty_state_percent": {"Yb 4f": 94, "S 3p": 5, "Tl 6p": 1}}, "ground_state": {"method": "r²SCAN", "program": "our DFT code", "energy_above_hull_meV_per_atom": 8, "magnetic_order": "antiferromagnetic"}, "notes_on_the_results": {"notes": ["Part of Tl 6p lies far down, among the s bands, which pull its lower mark down to −11.9 eV, and can pull its centre too, which comes out at −4.07 eV, so neither is given as a value.", "Part of Yb 5d lies far down, among the s bands, which pull its lower mark down to −11.9 eV, and can pull its centre too, which comes out at −4.57 eV, so neither is given as a value."]}, "run_times": {"this_property": ["Our DFT code, r²SCAN single point with density of states (8 atoms, 405 k-points, 1,568-point k-mesh for the density of states, spin-polarised): 60 s on 16 vCPUs (AMD EPYC)."]}}